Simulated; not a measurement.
{"formula": "HfP2", "space_group": "Pnma", "property": "pair of antisites", "of": {"defect": "Hf and P on each other's sites", "charge": 0}, "method": {"name": "r²SCAN supercell, relaxed in a fixed cell", "program": "dft", "known_error": "It wasn't checked against measurement; in our tests larger cells changed it by up to 0.52 eV, and may change it by more where the two atoms aren't neighbours or leave their sites."}, "notes": ["Two nearby atoms of unlike elements, from among Hf and P, were exchanged in a supercell of 48 atoms that repeats every 9.5 Å, and all atoms were relaxed in the fixed cell.", "An element's sites are numbered in the order in which the structure lists them.", "The values leave out spin–orbit coupling.", "The remaining notes are on the crystal's structure and ground state.", "A real form can lie above another if it is made at high pressure or temperature. DFT can also misrank two forms, as r²SCAN puts rutile above anatase, and hcp Co above bcc."], "caution": "The crystal's structure or ground state is in some doubt; see the notes after the results.", "values": {"energy_to_exchange_two_nearby_atoms_eV": 3.45}, "structure": {"cell": {"a": 6.474, "b": 3.506, "c": 8.672}, "sites": [["Hf", "4c", 0.2207, 0.25, 0.1634], ["P", "4c", 0.0932, 0.25, 0.8558], ["P", "4c", 0.1088, 0.25, 0.4607]], "relaxed_in": "r²SCAN", "starting_structure": "a calculated one from the Materials Project"}, "ground_state": {"method": "r²SCAN", "program": "dft", "energy_above_hull_meV_per_atom": 6, "magnetic_order": "none"}, "notes_on_the_results": {"notes": ["The cheapest pair is Hf–P2 (2.68 Å), whose exchange takes 3.45 eV.", "The mean distance to the atoms that were nearest to each site goes from 2.71 to 2.73 Å with P on Hf's site (8 P and 1 Hf, which end at 2.16 to 3.41 Å) and from 2.35 to 2.74 Å with Hf on P2's site (2 P). Those atoms are each site's nearest before the swap, and needn't be so afterwards. The distances that shorten by 0.4 Å or more, to under 3.6 Å, are 2 Hf–P from 3.51 to 2.81 Å and 3 P–P from 2.74 to 2.22 Å. In all, 1 P and 1 Hf move by 1.0 to 1.1 Å.", "A learned potential (PET-OMat) gave DFT its first guesses, and found no other low minimum by pushing the atoms around this pair, leaving aside any in which it goes back. Also relaxed: Hf–P2 (2.72 Å), 0.10 eV higher. Further pairs were relaxed only with that potential, which puts Hf–P2 (2.73 Å), Hf–P1 (2.79 Å), Hf–P1 (2.70 Å) and Hf–P1 (2.69 Å) higher, though it can misrank them. The relaxation kept any symmetry that the pair has, which may be all that stops its atoms from going back.", "The remaining notes are on the crystal's structure and ground state.", "The crystal lies 6 meV per atom above another structure of this formula, one from Alexandria in space group I4/mcm."]}, "run_times": {"this_property": ["The learned potential PET-OMat, relaxations of a supercell with an antisite pair (48 atoms, 6 defect positions): 37 s on 16 vCPUs (AMD EPYC).", "r²SCAN relaxation in a fixed cell, 3 runs (48 atoms, 3×3×3 k-mesh): from 38 s (6 steps) to 63 s (5 steps) on 16 vCPUs (AMD EPYC), summing to 2.5 min.", "r²SCAN single point, 3 runs: from 13 s (12 atoms, 864 k-points) to 4.5 min (48 atoms, 6×6×6 k-mesh) on 16 vCPUs (AMD EPYC), summing to 7.0 min.", "r²SCAN single point (12 atoms, 108 k-points): 12 s on 4 vCPUs (AMD EPYC).", "Together these used 2.7 vCPU-hours.", "Its runs, timed or not, include those on the perfect crystal."]}}